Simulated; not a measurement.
{"formula": "La2CoC", "space_group": "Pmmn", "property": "magnetocrystalline anisotropy and orbital moments", "method": {"name": "r²SCAN with spin–orbit coupling, in the projected form, by second variation, summed by tetrahedra", "program": "dft", "known_error": "On 20 ferromagnetic metals in our tests, given their measured structures and orders, it had the measured easy direction for 16 and the anisotropy constant within a factor of two for 10, but another order can reverse its sign. r²SCAN has no unique form for spins that can tilt. On 60 random magnets with small cells, in the DFT code but with smearing, older PAW data and coarser k-meshes, the spin–orbit part in its multicollinear form, which we trust less, differed from the projected form's by a median of 21%, and had the other sign for 6. In the projected form, second variation came within 10% of self-consistent runs for 56 of the 58 of those that had both."}, "notes": ["The anisotropy is for 0 K, and includes the dipolar energy. We haven't tested the orbital moments against measurements.", "An element's sites are numbered as they come in the structure.", "The remaining notes are on the crystal's structure and ground state.", "r²SCAN puts the magnetic metals Cr, Fe and Co too low in energy beside many of their compounds, so one that has been made can seem unstable, most of all where that element is among its competing phases."], "caution": "The crystal's structure or ground state is in some doubt; see the notes after the results.", "structure": {"origin_choice": 2, "cell": {"a": 3.66, "b": 5.461, "c": 9.248}, "sites": [["La", "2a", 0.25, 0.25, 0.1181], ["La", "2b", 0.25, 0.75, 0.4094], ["Co", "2a", 0.25, 0.25, 0.8396], ["C", "2b", 0.25, 0.75, 0.1364]], "relaxed_in": "r²SCAN", "starting_structure": "a calculated one from the Alexandria database"}, "values": {"anisotropy_constant_MJ_per_m3": 0.016, "anisotropy_energy_meV_per_magnetic_atom": 0.0095, "easy_axis": "[3 0 −4]", "hard_axis": "b", "direction_is_clear_of_the_k_point_error": false, "orbital_moments_μB": {"spins along [3 0 −4]": {"La1": 0.0, "Co": 0.028}, "spins along [1 0 0.12]": {"La1": -0.003, "Co": 0.022}}}, "ground_state": {"method": "r²SCAN", "program": "dft", "energy_above_hull_meV_per_atom": 76, "magnetic_order": "antiferromagnetic", "kind_of_order_is_decided_in_this_method": false}, "notes_on_the_results": {"notes": ["In the calculated order, spins are opposed in all of the Co–Co pairs at 3.66 Å and in half at 4.43 Å. The real crystal's pattern can be another.", "Spin–orbit coupling is added to the collinear state by second variation. In r²SCAN the spin moments within atomic spheres are Co ±0.57 μB.", "The easiest direction comes out as [3 0 −4]. Spins along [1 0 0.12] cost 0.0095 meV per magnetic atom more, and along b, the hardest, 0.0277. The barrier between the first two is K = 0.0164 MJ/m³, to within about 0.0106 from the k-points and how they are summed. K is too near its error, so which direction is easier isn't settled. The order has less symmetry than the crystal, and these directions are for one of its domains.", "In meV per magnetic atom, the energy along [1 0 0.12] less that along [3 0 −4] is made of +0.0081 from spin–orbit coupling in second variation with smearing, +0.0002 from removing the smearing and +0.0012 from the dipolar fields between the atoms (without a sample's shape). Half the change in each element's spin–orbit energy is La −0.0162, Co +0.0230, C +0.0010. That splits what two elements cause together equally between them, and would add up to the first part if second order were exact.", "Orbital moments are means over a site's atoms, projected on orthogonalised (Löwdin) atomic orbitals, in second variation, and positive where parallel to the atom's spin.", "The dipolar part is summed over the spin density of the run without spin–orbit coupling. It leaves out each atom's field on itself, taking an atom to be all the points that lie nearest to it. With touching spheres as the atoms, it would be +0.0015 meV per magnetic atom, in place of +0.0012.", "In its projected form, r²SCAN sees the spin density only along the direction that is being tested, so a tilt of the spins away from that direction has no exchange field.", "The finest k-mesh has 768 points. The directions' energies are summed on it by tetrahedra, which have no smearing but converge more slowly with the k-mesh. The density, the spin and orbital moments and the elements' shares have a Gaussian smearing of 0.1 eV. The PAW data and the cutoff, of 561 eV, are the defaults of the DFT code.", "The remaining notes are on the crystal's structure and ground state.", "Another structure of this formula, one from Alexandria in space group Immm, lies 71 meV per atom below the crystal.", "The magnetic order is undecided, since the lowest states are too close to rank with confidence. DFT often gives a metal weak moments that the real one lacks, so this one's may not be real.", "In its magnetic order, a distortion strains the crystal by up to 0.2%, which is averaged out in the structure that is given."]}, "run_times": {"this_property": ["r²SCAN single point (16 atoms, 96 k-points, spin-polarised): 57 s on 8 vCPUs (Intel Xeon).", "NumPy and SciPy, dipolar sum over the spin density: 7 s on 8 vCPUs (Intel Xeon).", "r²SCAN single point with force-theorem magnetic anisotropy, continued from the converged state (16 atoms, 96 k-points, 768-point k-mesh for the non-self-consistent bands, spin-polarised): 13 min on 8 vCPUs (Intel Xeon).", "Together these used 1.9 vCPU-hours."]}}